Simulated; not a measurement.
{"formula": "Ba4MgSn3O12", "space_group": "Im-3m", "property": "magnetocrystalline anisotropy and orbital moments", "method": {"name": "r²SCAN with spin–orbit coupling, by second variation with a local stand-in for r²SCAN's exchange–correlation kernel in the spins' response", "program": "dft", "known_error": "On 20 ferromagnetic metals in our tests, given their measured structures and orders, it had the measured easy direction for 15 and the anisotropy constant within a factor of two for 10, but another order can reverse its sign."}, "notes": ["These values belong to the calculated collinear order, which may well not be the real one, and another order would have others.", "The finest k-mesh has 216 points, with 158 empty bands and a smearing of 0.1 eV.", "By its cubic symmetry the crystal has no anisotropy of second order.", "An element's sites are numbered as they come in the structure.", "The remaining notes are on the crystal's structure and ground state.", "r²SCAN can give a metal moments that are too large, or that the real one lacks, and can choose the wrong order."], "caution": "The crystal's structure or ground state is in some doubt; see the notes after the results.", "structure": {"cell": {"a": 8.28}, "sites": [["Ba", "8c", 0.25, 0.25, 0.25], ["Mg", "2a", 0, 0, 0], ["Sn", "6b", 0, 0.5, 0.5], ["O", "12d", 0.25, 0, 0.5], ["O", "12e", 0.2543, 0, 0]], "relaxed_in": "r²SCAN", "starting_structure": "a calculated one from the Alexandria database"}, "values": {"anisotropy_constant_MJ_per_m3": null}, "ground_state": {"method": "r²SCAN", "program": "dft", "energy_above_hull_meV_per_atom": 85, "magnetic_order": "ferromagnetic"}, "notes_on_the_results": {"notes": ["None of the figures below is given as a value, since it is an oxide or a halide that comes out as a metal, which is often false and then spoils the anisotropy.", "Spin–orbit coupling is added to the collinear state by second variation. In r²SCAN the spin moments within atomic spheres are O1 0.09, O2 0.23 μB. The net spin moment gives μ₀M = 0.08 T.", "Orbital moments within atomic spheres, in second variation, with the spins along a, and positive where parallel to the atom's spin: O2 0.006 μB.", "The remaining notes are on the crystal's structure and ground state.", "The ground state's Fermi level lies about 0.3 eV below a gap of about 2.9 eV, with 2 holes between them for every 20 atoms. The crystal's carriers and moments are those of holes in its anions' p bands. A functional without exact exchange spreads such holes too far, and so can a hybrid on the same symmetric structure. A real crystal would probably trap them, on single anions or in bonds between two, and not be a magnetic metal."]}, "run_times": {"this_property": ["r²SCAN single point with force-theorem magnetic anisotropy (20 atoms, 6×6×6 k-mesh, spin-polarised): 18 s on 16 vCPUs (AMD EPYC)."]}}